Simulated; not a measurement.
{"formula": "C20H12MnN2O4", "space_group": "C2/c", "property": "magnetic ground state among collinear orders", "method": {"name": "r²SCAN+rVV10", "program": "dft", "known_error": "On insulators without a U in our tests, it told rightly whether a magnet has a net moment or is an antiferromagnet in 124 of 135, missed measured ordered moments by 0.4 μB on average, and gave an order to 9 of 22 that really have none. Its competing phases and elements may have used any of our builds. Put on one zero, their energies agreed within 0.13 meV per atom in nine of ten, but about one magnetic run in fifty ended in another state."}, "notes": ["The moments are spins alone, and a site's is that within a sphere whose radius is about 0.4 of its atom's shortest bond.", "Without a U, the gap in r²SCAN+rVV10 of a compound with moments on an open d shell can be several times too narrow."], "caution": "Some of these results are doubtful; see the notes after them.", "structure": {"cell": {"a": 17.295, "b": 10.152, "c": 9.158, "beta": 96.09}, "sites": [["N", "8f", 0.057, 0.2344, 0.3645], ["H", "8f", 0.0571, 0.3132, 0.8402], ["H", "8f", 0.1335, 0.1393, 0.515], ["H", "8f", 0.1566, 0.4398, 1.0037], ["H", "8f", 0.1833, 0.1549, 0.7709], ["H", "8f", 0.2037, 0.3432, 0.6041], ["H", "8f", 0.1937, 0.2115, 0.2335], ["Mn", "4e", 0, 0.0491, 0.25], ["C", "8f", 0.0317, 0.3515, 0.3076], ["C", "8f", 0.0317, 0.4059, 0.8006], ["C", "8f", 0.0646, 0.4733, 0.3574], ["C", "8f", 0.1084, 0.0996, 1.0057], ["C", "8f", 0.1163, 0.2344, 0.4687], ["C", "8f", 0.129, 0.4691, 0.4646], ["C", "8f", 0.155, 0.3493, 0.5198], ["C", "8f", 0.182, 0.1765, 1.0025], ["C", "8f", 0.2131, 0.1978, 0.8698], ["C", "8f", 0.2195, 0.2288, 0.1323], ["O", "8f", 0.0652, 0.0876, 0.8869], ["O", "8f", 0.0959, 0.0519, 0.1283]], "relaxed_in": "r²SCAN+rVV10", "starting_structure": "a measured one from the Crystallography Open Database"}, "values": {"magnetic_order": "antiferromagnetic", "kind_of_order_is_decided_in_this_method": true, "net_moment_μB_per_formula_unit": 0.0, "site_moments_μB": {"Mn": [4.12, -4.12]}, "list_of_orders": [{"order": "the ground state's order (spins opposed in all of the Mn–Mn pairs at 4.69 Å and none at 10.04 Å)", "energy_meV_per_magnetic_atom": -15.1}, {"order": "spins opposed in all of the Mn–Mn pairs at 4.69 Å and half at 10.04 Å", "energy_meV_per_magnetic_atom": -14.9}, {"order": "spins opposed in all of the Mn–Mn pairs at 4.69 Å and all at 10.04 Å", "energy_meV_per_magnetic_atom": -14.8}, {"order": "spins opposed in half of the Mn–Mn pairs at 4.69 Å and all at 10.04 Å", "energy_meV_per_magnetic_atom": -8.4}, {"order": "parallel spins", "energy_meV_per_magnetic_atom": 0}]}, "ground_state": {"method": "r²SCAN+rVV10", "program": "dft", "energy_above_hull_meV_per_atom": 189}, "notes_on_the_results": {"notes": ["By their coarse meshes of k-points, the list's energies can be several meV off.", "Its volume ends 6% smaller than in the measured structure from which it began.", "Spins are opposed in all of the Mn–Mn pairs at 4.69 Å. The spins form alternating (001) layers, 4.6 Å apart.", "This is the lowest state found from nine collinear starts. The list's distances and energies, per Mn, are from rougher runs with fewer k-points, on the structure relaxed from parallel spins. With the two compared states relaxed and with the full k-points, this state lies 15.5 meV per Mn below parallel spins. The list leaves out further states, from −7.6 up."]}}